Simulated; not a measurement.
{"material": "amorphous Ba₀.₉Sc₀.₁O₁.₀₅ on 4H-SiC", "family": "amorphous insulators on GaN and silicon carbide", "design": {"channel": "4H-SiC", "host": "Ba", "guest": "Sc", "share": 0.1, "nitrogen": 0}, "what": "one cell of amorphous Ba₀.₉Sc₀.₁O₁.₀₅", "formula": "Ba40Sc4O46", "method": "Quenched from the melt with the learned potential PET-MAD, which also gave the vibrations, and relaxed with its cell in r²SCAN (our DFT code). The gap with vibrations is from one snapshot, so its difference from the gap at rest is noisy. A gap is at Γ. It passes over one filled level for every 20 anions, and up to as many empty ones that are spread over fewer than ten atoms. Our DFT code is version 0.2.0, and VASP is version 6.6.1, in our patched build r10. PET-MAD gives forces in two ways, as the gradient of its energy and by a quicker direct prediction, which needn't agree with it. This cell was quenched with the gradient, and the glasses in the method's own check against measurements with the direct forces. The optical permittivity is from r²SCAN in VASP.", "check_against_measurements": {"summary": "Barriers for holes were compared with 18 photoemission values from three groups, mostly of simple oxides on GaN. A change of insulator within one group's values was 0.63 eV off, against 1.03 eV for predicting no change, but among the metal oxides alone it was hardly better than predicting no change. Barriers for electrons failed the same check (1.6 eV off, no better than no change), and oxynitrides, the interface's own dipole and the other properties are unchecked.", "properties": {"barrier for holes": {"bar": "missed, with an error in a change of 0.63 eV, where 0.5 was allowed and predicting no change gives 1.03", "least_change_taken_as_resolved": "0.65 eV"}}, "failed": {"barrier for electrons": "an error in a change of 1.63 eV, against a bar of 0.50 and 1.60 for predicting no change"}}, "known_limit": "Against 12 measured cases on GaN and SiC, ten of this method's conduction edges were within about 0.8 eV, as often high as low. MgO's was about 3 eV too low, and that of an oxide of Al and Ti 1.5 eV too high. So a change in the barrier for electrons between insulators was no better than predicting none.", "caveats": ["By our own rule, a cell is partly crystallised if its cations' strongest Bragg peak is over half a perfect crystal's. Glassy ones have 0.15 to 0.4 of it, and some lie between.", "The hybrid's gaps of these glasses can miss those of real films by about 2 eV either way. Silica's is 9.9 eV against a measured 8.9 (Afanas'ev and Stesmans, 2000), and MgO's barriers on GaN are 2.3 eV for holes and 0.1 for electrons, against a measured 1.2 and 2.8 (Supardan and colleagues, 2019)."], "quench_ps": 13.8, "partly_crystallised": false, "density_g_cm3": 5.205, "optical_permittivity_zz": 3.738, "gap_ev": {"r2scan": 2.718, "hse06": 3.619, "dielectric_dependent_pbe0": 4.485, "dielectric_dependent_pbe0_with_vibrations": 3.916}, "cations": {"Ba": {"anions_around": 4.775, "median_bond_angstrom": 2.652}, "Sc": {"anions_around": 4.0, "median_bond_angstrom": 1.975}}, "largest_force_left_ev_angstrom": 0.073, "structure_from_learned_potential": {"lattice_angstrom": [[12.91, 0.0, 0.0], [0.0, 12.91, 0.0], [0.0, 0.0, 12.91]], "sites_fractional": [["Ba", 0.3519, 0.3018, 0.3698], ["Ba", 0.6851, 0.7248, 0.6236], ["Ba", 0.7324, 0.1092, 0.1222], ["O", 0.665, 0.5422, 0.7005], ["Ba", 0.6205, 0.0279, 0.6212], ["Ba", 0.2046, 0.9139, 0.8245], ["O", 0.5156, 0.1966, 0.2769], ["O", 0.9983, 0.3015, 0.4155], ["Ba", 0.066, 0.1283, 0.3095], ["Ba", 0.6926, 0.2815, 0.8569], ["Ba", 0.4044, 0.7238, 0.8725], ["Ba", 0.4574, 0.0448, 0.8858], ["O", 0.8194, 0.4583, 0.9117], ["O", 0.2277, 0.4589, 0.385], ["Ba", 0.3475, 0.819, 0.1685], ["Ba", 0.1557, 0.6944, 0.5692], ["O", 0.9839, 0.4312, 0.1756], ["Ba", 0.766, 0.4056, 0.1076], ["O", 0.4797, 0.9803, 0.4563], ["O", 0.7446, 0.7554, 0.4346], ["O", 0.8805, 0.2241, 0.2163], ["Sc", 0.1421, 0.7368, 0.0286], ["Ba", 0.8173, 0.6204, 0.3148], ["Ba", 0.9941, 0.2642, 0.0419], ["O", 0.776, 0.9453, 0.0285], ["Ba", 0.8219, 0.9155, 0.3554], ["Ba", 0.2736, 0.9954, 0.4636], ["O", 0.2362, 0.0132, 0.2813], ["O", 0.0804, 0.117, 0.1073], ["Ba", 0.3498, 0.37, 0.941], ["O", 0.9069, 0.7866, 0.2413], ["Ba", 0.4307, 0.235, 0.6458], ["Ba", 0.3575, 0.6155, 0.3948], ["O", 0.3821, 0.8812, 0.9859], ["Ba", 0.1032, 0.8323, 0.284], ["O", 0.0338, 0.5712, 0.7046], ["O", 0.7128, 0.5897, 0.1364], ["Ba", 0.9744, 0.7506, 0.8049], ["O", 0.6634, 0.1421, 0.4586], ["O", 0.8209, 0.2822, 0.6948], ["O", 0.2559, 0.2087, 0.5204], ["O", 0.4764, 0.3745, 0.4994], ["Ba", 0.6685, 0.5858, 0.8879], ["Ba", 0.3997, 0.8201, 0.6134], ["O", 0.5789, 0.1473, 0.7661], ["O", 0.0159, 0.1312, 0.6336], ["O", 0.0143, 0.9508, 0.8435], ["Sc", 0.4797, 0.2595, 0.1351], ["Sc", 0.9195, 0.3499, 0.2933], ["Ba", 0.4766, 0.52, 0.6362], ["O", 0.3899, 0.3802, 0.1704], ["Ba", 0.191, 0.4745, 0.1829], ["Ba", 0.8537, 0.4694, 0.7097], ["O", 0.511, 0.6899, 0.5246], ["O", 0.9909, 0.7183, 0.9979], ["O", 0.6457, 0.9775, 0.2777], ["O", 0.1566, 0.4218, 0.9751], ["O", 0.3166, 0.6437, 0.6651], ["O", 0.8001, 0.9758, 0.6722], ["Ba", 0.1354, 0.3771, 0.5236], ["Ba", 0.2013, 0.5322, 0.7945], ["O", 0.1985, 0.7143, 0.8879], ["O", 0.6057, 0.3111, 0.0689], ["Ba", 0.6344, 0.3263, 0.4001], ["Ba", 0.8958, 0.1079, 0.7921], ["Ba", 0.9865, 0.5228, 0.9906], ["Ba", 0.9788, 0.9633, 0.035], ["O", 0.4032, 0.1849, 0.0259], ["Ba", 0.7105, 0.9079, 0.8455], ["O", 0.2067, 0.6651, 0.1481], ["O", 0.5458, 0.8443, 0.7426], ["O", 0.4603, 0.6839, 0.2449], ["Ba", 0.9935, 0.9481, 0.5951], ["O", 0.1674, 0.8661, 0.64], ["O", 0.7843, 0.7347, 0.8367], ["Ba", 0.5652, 0.8002, 0.3631], ["O", 0.7911, 0.4218, 0.3315], ["O", 0.1536, 0.8783, 0.0808], ["Ba", 0.8639, 0.1995, 0.5327], ["O", 0.3246, 0.0623, 0.7496], ["Ba", 0.2589, 0.0549, 0.097], ["O", 0.8285, 0.1907, 0.9644], ["Ba", 0.5129, 0.5424, 0.1287], ["O", 0.0081, 0.9711, 0.4], ["O", 0.2553, 0.7783, 0.4155], ["Ba", 0.1862, 0.184, 0.708], ["O", 0.4642, 0.5521, 0.9381], ["Sc", 0.5656, 0.0712, 0.3617], ["Ba", 0.8082, 0.7574, 0.0745], ["O", 0.3138, 0.3554, 0.7435]]}, "structure_after_r2scan": {"lattice_angstrom": [[12.549, -0.493, -0.376], [-0.493, 13.336, -0.36], [-0.376, -0.36, 12.258]], "sites_fractional": [["Ba", 0.3156, 0.3076, 0.3141], ["Ba", 0.6771, 0.7131, 0.6452], ["Ba", 0.7418, 0.1044, 0.1532], ["O", 0.6687, 0.5232, 0.6647], ["Ba", 0.5918, 0.0237, 0.6517], ["Ba", 0.1707, 0.923, 0.8052], ["O", 0.4918, 0.1823, 0.2667], ["O", 0.9977, 0.3364, 0.4798], ["Ba", 0.0588, 0.1245, 0.3576], ["Ba", 0.7251, 0.2496, 0.8665], ["Ba", 0.4699, 0.7818, 0.9173], ["Ba", 0.429, 0.0862, 0.8875], ["O", 0.7984, 0.4325, 0.9419], ["O", 0.2231, 0.4717, 0.3257], ["Ba", 0.3917, 0.8664, 0.2017], ["Ba", 0.0947, 0.6735, 0.5157], ["O", 0.954, 0.4098, 0.2032], ["Ba", 0.7519, 0.4138, 0.1331], ["O", 0.4703, 0.9917, 0.4661], ["O", 0.774, 0.7682, 0.4684], ["O", 0.8657, 0.2076, 0.2963], ["Sc", 0.189, 0.7504, 0.0035], ["Ba", 0.8086, 0.6156, 0.3384], ["Ba", 0.0084, 0.2726, 0.069], ["O", 0.8168, 0.8836, 0.08], ["Ba", 0.7992, 0.874, 0.2817], ["Ba", 0.2713, 0.9945, 0.4853], ["O", 0.2488, 0.9912, 0.2893], ["O", 0.1073, 0.1513, 0.156], ["Ba", 0.3304, 0.3842, 0.9282], ["O", 0.97, 0.6793, 0.2512], ["Ba", 0.4286, 0.2406, 0.6133], ["Ba", 0.3514, 0.6308, 0.3749], ["O", 0.4345, 0.9387, 0.0218], ["Ba", 0.1184, 0.8293, 0.2698], ["O", 0.0166, 0.5599, 0.6852], ["O", 0.7138, 0.5994, 0.1405], ["Ba", 0.968, 0.7295, 0.7883], ["O", 0.6149, 0.1889, 0.4938], ["O", 0.8807, 0.2907, 0.7272], ["O", 0.2448, 0.2066, 0.4821], ["O", 0.4275, 0.3909, 0.4803], ["Ba", 0.6643, 0.5488, 0.8713], ["Ba", 0.3553, 0.7834, 0.6316], ["O", 0.5522, 0.1735, 0.7692], ["O", 0.0079, 0.0934, 0.5745], ["O", 0.9684, 0.9276, 0.8476], ["Sc", 0.5083, 0.2592, 0.1314], ["Sc", 0.9151, 0.3487, 0.3415], ["Ba", 0.4542, 0.5155, 0.6399], ["O", 0.5212, 0.3983, 0.1971], ["Ba", 0.1102, 0.5392, 0.1656], ["Ba", 0.8523, 0.4439, 0.6079], ["O", 0.4911, 0.6886, 0.5445], ["O", 0.0588, 0.6566, 0.9586], ["O", 0.6578, 0.0021, 0.3206], ["O", 0.1377, 0.4093, 0.9765], ["O", 0.2638, 0.6042, 0.6021], ["O", 0.7874, 0.0198, 0.6718], ["Ba", 0.1874, 0.4189, 0.5211], ["Ba", 0.2105, 0.5709, 0.7913], ["O", 0.2672, 0.755, 0.8607], ["O", 0.6439, 0.2398, 0.0654], ["Ba", 0.6003, 0.3581, 0.3969], ["Ba", 0.9355, 0.1054, 0.7832], ["Ba", 0.976, 0.4493, 0.8638], ["Ba", 0.9882, 0.9873, 0.0543], ["O", 0.3815, 0.2273, 0.0295], ["Ba", 0.7543, 0.9066, 0.877], ["O", 0.2572, 0.7064, 0.1396], ["O", 0.5524, 0.8567, 0.756], ["O", 0.5023, 0.7289, 0.2672], ["Ba", 0.9308, 0.9144, 0.5564], ["O", 0.086, 0.8172, 0.6419], ["O", 0.7737, 0.7187, 0.8483], ["Ba", 0.5784, 0.8281, 0.4261], ["O", 0.7974, 0.4289, 0.3934], ["O", 0.1569, 0.8891, 0.0418], ["Ba", 0.8332, 0.179, 0.5294], ["O", 0.2808, 0.0706, 0.7261], ["Ba", 0.2724, 0.0696, 0.119], ["O", 0.8597, 0.1285, 0.976], ["Ba", 0.5115, 0.5809, 0.1318], ["O", 0.9768, 0.9438, 0.3462], ["O", 0.251, 0.7841, 0.4357], ["Ba", 0.1598, 0.2044, 0.6611], ["O", 0.4626, 0.561, 0.9163], ["Sc", 0.5525, 0.0897, 0.3783], ["Ba", 0.869, 0.6963, 0.0578], ["O", 0.2992, 0.3765, 0.7181]]}, "run_times": ["r²SCAN and HSE06 on the channel's crystal in our DFT code (8 atoms): 8 s on 16 vCPUs (Intel Xeon).", "melt and quench of the insulator on the channel with PET-MAD, 10 runs (264 atoms): 833 to 2,689 s each on 16 vCPUs (AMD EPYC, Intel Xeon).", "r²SCAN relaxation of the stack in our DFT code, 10 runs (360 atoms): 315 to 675 s each on 16 vCPUs (AMD EPYC, Intel Xeon).", "melt, quench and vibrations of the glass with PET-MAD, on its energy's gradient, 6 runs (90 atoms): 1,286 to 1,392 s each on 4 vCPUs (Intel Xeon).", "r²SCAN relaxation of the glass in our DFT code, 6 runs (90 atoms): 200 to 853 s each on 16 vCPUs (AMD EPYC).", "levels of the glass in our DFT code, once with HSE06 and twice with dielectric-dependent PBE0, 6 runs (90 atoms): 302 to 544 s each on 16 vCPUs (AMD EPYC, Intel Xeon)."]}